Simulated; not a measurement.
{"fragment": "CHNH", "formula": "CH2N", "face": "NiSi₂(111)", "about": "Part of a network of reactions for the thermal atomic layer deposition of NiSi2 on itself. The slab was cut from the crystal at rev-vdW-DF2's lattice (a = 5.437 Å), and is 10.9 Å thick, with its lowest 50% of atoms held and Si outermost. In rev-vdW-DF2 it had the lowest surface energy of 18 endings of 9 low-index faces that aren't polar, each in its smallest cell, at chemical potentials midway between those of the film's equilibria with its two neighbouring solids. In rev-vdW-DF2's tests of this slab with Cl, CO and an adatom, a finer k-mesh than the energies' moved an energy of adsorption by up to 0.02 eV (2.5%), a wider cell (where the site was the same) by 0.009 eV (1.1%), and more held layers by 0.01 eV (1.2%), where the percentages are of those energies' mean size.", "method": "Plane-wave PAW DFT. rev-vdW-DF2 made the structures and vibrations, from starts that learned potentials proposed, and r²SCAN+rVV10, optB88-vdW and RPBE are single points on those structures. optB88-vdW is close kin to rev-vdW-DF2, so their agreement shows little, and RPBE has no dispersion, so it binds large fragments too weakly. A star marks what is adsorbed. Each fragment is alone in its cell on a clean face, where a film that grows is crowded and rough. Energies are electronic, with no zero-point energy unless they say so. The slab is Ni36Si72, with its lowest 54 atoms held, in a cell of 1.15 nm² by 27.5 Å, with a dipole correction. Its k-mesh is 2×2 shifted for structures and 3×3 shifted for energies, which are extrapolated from a Gaussian smearing of 0.2 eV. Each energy had a search for lower electronic states. rev-vdW-DF2's also tested for a magnet, and the other methods have spin only where it found one. Free molecules and solids were relaxed in rev-vdW-DF2 too, in cells and meshes of their own, and each method has one cutoff for them and the slab. Atoms count as bonded within 1.22 times the sum of their covalent radii plus 0.1 Å, and hollows of different stacking aren't told apart. Wavenumbers are with the slab held still, so by the reduced mass the stretch of a bond to one of its atoms is too low, by up to about half where that atom is much the lighter.", "search": "The learned potential PET-MAD relaxed 40 starts, which were made by docking it at random sites. It then tried 16 changes to the lowest. Another learned potential relaxed 96 more starts. DFT relaxed 2 of the proposed structures.", "known_errors": ["Against 9 binding energies of H, O and small molecules on Ru, Rh and Ir, derived from measurements, the mean absolute error was 0.33 eV (29% of the mean size) in rev-vdW-DF2, 0.49 (43%) in r²SCAN+rVV10, 0.33 (29%) in optB88-vdW and 0.29 (25%) in RPBE. In rev-vdW-DF2, all of them were too strong. RPBE's error is mostly that of NH₃ and two alkanes, which it binds too weakly or not at all. In rev-vdW-DF2, 7 differences between them of over 0.2 eV (0.61 on average) were 25% off, and 100% had the right sign. So rev-vdW-DF2 missed our pass mark (0.2 eV and 25%, with differences under 50% off and 85% right in sign). Trends between faces are barely tested. No measured case had a halogen, a precursor or a large ligand, or was on Mo or a compound.", "A random 75 early fragments were searched again, about three times as hard and from another seed. In rev-vdW-DF2 that found a state over 0.1 eV lower (3% of a mean formation energy) in 6 of them, by at most 0.8 eV. The larger ones among them had had about 50 to 65 starts on PET-MAD, where later ones have 112."], "formation_energy_eV": {"reaction": "CH4(g) + NH3(g) → CHNH* + 2.5 H2(g)", "rev-vdW-DF2": 1.7, "r²SCAN+rVV10": 1.89, "optB88-vdW": 1.66, "RPBE": 2.39, "range": "0.73 eV, 38% of their mean size (0.23 eV without RPBE)", "signs": "agree"}, "in_rev-vdW-DF2": {"bonded": "C to 1 Ni and 1 Si; N to 1 Si", "bonds_to_the_slab_Å": {"C1–Si(s)": [1.93], "C1–Ni(s)": [2.06], "N3–Si(s)": [1.78]}, "own_bonds_Å": {"C1–H2": 1.1, "C1–N3": 1.42, "N3–H4": 1.02}, "bader_charge_e": -1.36, "bader_charges_e": {"C1": -0.37, "H2": 0.04, "N3": -1.41, "H4": 0.38}, "work_function_eV": {"clean": 4.74, "with_it": 4.37}, "d_band_centre_of_the_bonded_atoms_when_clean_eV": -2.67, "largest_move_of_a_slab_atom_Å": 0.14, "poses_and_their_eV_above_it_on_the_structures_mesh": [["C to 1 Ni and 1 Si; N to 1 Si", 0.0], ["C to 1 Si; N to 1 Si", 0.03]], "structure_Å": "C1 0.00 0.00 1.16; H2 0.82 -0.09 1.89; N3 -1.19 -0.68 1.49; H4 -1.43 -0.84 2.47; Ni(s) 0.21 -0.57 -0.81; Si(s) 0.07 1.62 0.12; Si(s) -1.80 -1.55 0.05"}, "run_times": ["a search for a fragment's poses with the learned potential PET-MAD (112 atoms): 276 s on 16 vCPUs (AMD EPYC).", "relaxations with a learned potential, and not DFT (112 atoms): 15 s on one shared H100.", "rev-vdW-DF2 relaxation of a slab, 3 runs (108 to 112 atoms): 33 to 88 s each on 16 vCPUs (AMD EPYC).", "rev-vdW-DF2 single point on a slab, with a search for lower electronic states, 4 runs (108 to 112 atoms): 26 to 526 s each on 16 vCPUs (AMD EPYC, Intel Xeon).", "r²SCAN+rVV10 single point on a slab, with a search for lower electronic states, 2 runs (108 to 112 atoms): 128 to 197 s each on 16 vCPUs (AMD EPYC).", "optB88-vdW single point on a slab, with a search for lower electronic states, 2 runs (108 to 112 atoms): 47 to 110 s each on 16 vCPUs (AMD EPYC).", "RPBE single point on a slab, with a search for lower electronic states, 2 runs (108 to 112 atoms): 45 to 104 s each on 16 vCPUs (AMD EPYC).", "rev-vdW-DF2 force constants of an adsorbate by finite differences in the DFT code (112 atoms): 331 s on 16 vCPUs (AMD EPYC)."]}